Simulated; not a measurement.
{"formula": "TiFeIrAl", "space_group": "F-43m", "property": "point defect", "of": {"defect": "Ga on Al's site"}, "method": {"name": "HSE06 supercell at one k-point, with the atoms held where r²SCAN left them after a search in PBEsol, and corrected for its size", "program": "VASP 6.6.1, with our DFT code for the band gap and the permittivities, and pydefect 0.10.1 for the correction"}, "notes": ["An electron that might trap itself beside it wasn't sought. Only the nearest neighbours are listed, so longer bonds may be left out.", "HSE06 may make the gap of a non-magnetic compound of Fe far too wide, as it does pyrite's by over 1 eV, so levels may lie nearer one edge or both than is given.", "The remaining notes are on the crystal's structure and ground state.", "In an intermetallic compound, boride, carbide or silicide of a transition metal, the gap in r²SCAN can be too wide as well as too narrow."], "structure": {"cell": {"a": 5.946}, "sites": [["Ti", "4a", 0, 0, 0], ["Fe", "4c", 0.25, 0.25, 0.25], ["Ir", "4d", 0.75, 0.75, 0.75], ["Al", "4b", 0.5, 0.5, 0.5]], "relaxed_in": "r²SCAN", "starting_structure": "a calculated one from the Open Quantum Materials Database"}, "values": {"host_band_gap_eV": 1.62, "stable_charges": [0], "transition_levels": []}, "ground_state": {"method": "r²SCAN", "program": "our DFT code", "energy_above_hull_meV_per_atom": 0, "magnetic_order": "none"}, "notes_on_the_results": {"notes": ["Charges from +2 to −2 were calculated, in a supercell of 64 atoms whose images lie 10.3 Å apart. There, at one mean-value k-point, away from Γ, VASP relaxed 14 defect structures with PBEsol, and then, with r²SCAN, the best at each charge that the defect held. A relaxation stops, often at its first step in the second functional, once it is predicted to gain under 4 meV more in the first or 8 meV in the second, and that gain is counted. One that runs out of steps may have up to 50 meV left. The size correction (after Kumagai and Oba) uses a static permittivity of 45.", "VASP then ran HSE06 on one of the defect's structures and on the perfect cell, with the atoms held. Those are the states that were stable in r²SCAN or might become so, and the hybrid hasn't tested any other charge. The valence-band top is the perfect cell's highest level, moved by r²SCAN's step from its k-point to the true top, and the gap of 1.6 eV is HSE06's by our DFT code. These values leave out spin–orbit coupling, which narrows the ground state's gap by 0.02 eV.", "The defect is neutral at every Fermi level, with no level found in the gap. No positive state was found to be stable in the gap. No negative state was found to be stable in the gap.", "Counting from the valence-band top, the study from r²SCAN's energies, in the same gap, has no level in the gap.", "At a charge of 0, it has 4 Fe at 2.58 Å, 4 Ir at 2.59 Å and 6 Ti at 2.97 Å, where Al had 4 Fe at 2.57 Å, 4 Ir at 2.57 Å and 6 Ti at 2.97 Å."], "on_the_method": {"known_error": "This sort of defect wasn't checked systematically, but donors' levels deeper than 0.1 eV were 0.3 eV from measured ones on average, and anion vacancies' 0.5 eV."}}, "run_times": {"this_property": ["Our DFT code, r²SCAN single point (4 atoms, 6×6×6 k-mesh): 3 s on 4 vCPUs (AMD EPYC).", "Our DFT code, HSE06 single point with band energies (4 atoms, 7×7×7 k-mesh, bands at 1 k-point): 18 s on 16 vCPUs (Intel Xeon).", "Our DFT code, r²SCAN single point with band energies (4 atoms, 7×7×7 k-mesh, bands at 4 k-points): 3 s on 4 vCPUs (AMD EPYC).", "Our DFT code, r²SCAN DFPT Γ-point phonons, permittivity and Born charges with their ground state (4 atoms, 9×9×9 k-mesh, 14×14×14 k-mesh for the density and further k-points of its own for the field's response): 46 s on 4 vCPUs (AMD EPYC).", "pydefect, finite-size charge corrections, 12 runs: 1 to 2 s each on 4 vCPUs (AMD EPYC), summing to 22 s.", "Its runs, timed or not, include those on the perfect crystal, and the semilocal search for the defect's structures."]}}